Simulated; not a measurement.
{"formula": "Ru", "space_group": "P6_3/mmc", "property": "relaxed structure and ground state", "method": {"name": "r²SCAN+D3", "program": "dft", "in_general": "The crystal is relaxed with density functional theory in a plane-wave PAW code, using r²SCAN+D3, with spin. That is r²SCAN, a meta-GGA functional, with the D3(BJ) correction for dispersion forces. DFT starts from a learned potential's guess (PET-MAD or PET-OMat) where that lies near the starting structure, and from the starting structure too where the guess goes far. A few collinear magnetic orders are tried wherever a moment survives, and the relaxation keeps the starting symmetry unless such an order lowers it. All this is at 0 K, for perfectly ordered crystals, without zero-point energy, spin–orbit coupling or a Hubbard U. D3 adds an attraction between pairs of atoms, whose strength goes by their elements and their numbers of neighbours. It is used with Becke–Johnson damping and without its three-body term. D4 has one, but its pair terms differ too, since they depend on charges and have other fitted numbers. In the binding between layers, chains or molecules, that difference outweighed the triples in about half of 38 crystals that we compared. For some elements the pairs' strength can change abruptly with the number of neighbours, which put steps of up to 75 meV per atom in the energies of their measured crystals as we scaled the cells. Such steps turned up with Cr, Mn, Fe, Co, Ni, Ge, Mo, Tc, Ru, Pd, In, Sn, W, Re, Tl and Pb, though seldom with some of them."}, "notes": ["The dispersion term of r²SCAN+D3 can change abruptly with an atom's number of neighbours. As we scaled measured crystals' cells, this put steps of up to 7 meV per atom in the energies of some with Ru. We didn't check this crystal or its elements' references for such a step. One could make its cell and energy wrong."], "structure": {"cell": {"a": 2.694, "c": 4.249}, "sites": [["Ru", "2c", "1/3", "2/3", 0.25]], "relaxed_in": "r²SCAN+D3", "starting_structure": "a measured one from the Crystallography Open Database", "before_relaxation": {"space_group": "P6_3/mmc", "cell": {"a": 2.706, "c": 4.282}, "sites": [["Ru", "2c", "1/3", "2/3", 0.25]]}}, "values": {"volume_Å3_per_atom": 13.35, "density_g_per_cm3": 12.57, "formation_energy_eV_per_atom": 0.0, "band_gap_eV": 0.0, "magnetic_order": "none"}, "measured": ["Measured at an unlisted temperature: a = 2.706 Å and c = 4.282 Å (Zapiski Vserossijskogo Mineralogicheskogo Obshchestva 127, 41, 1998; COD 9017842). The relaxed volume is 1.6% smaller."], "notes_on_the_results": {"notes": ["Relaxed Ru: space group P6_3/mmc, 2 atoms in the primitive cell, 13.35 Å³ per atom, 12.57 g/cm³", "Neighbours: Ru has 12 Ru (6 at 2.63 and 6 at 2.69 Å) [anticuboctahedron].", "Formation energy: 0.000 eV per atom, from hcp Ru (space group P6_3/mmc).", "Magnetism: no moments. No lower state came from starting with parallel spins.", "Band gap (r²SCAN+D3): none, so it is a metal. The density of states at the Fermi level, averaged over about 0.1 eV, is 0.76 per eV per atom."]}, "run_times": {"this_calculation": ["r²SCAN+D3 single point, 3 runs (2 atoms): from 2 s (2,560 k-points, light settings) to 6 s (2,560 k-points, spin-polarised, light settings) on 4 vCPUs, summing to 12 s.", "r²SCAN+D3 relaxation, 2 runs (2 atoms): 10 s (3,888 k-points, 5 steps) and 12 s (10,000 k-points, 4 steps) on 4 vCPUs (AMD EPYC).", "r²SCAN+D3 single point with band energies (2 atoms, 2,025 k-points, bands at 549 k-points): 6 s on 4 vCPUs (AMD EPYC).", "s-dftd3, D3 dispersion energies at several volumes (2 atoms): 2 s on 4 vCPUs (AMD EPYC).", "Together these used 2.8 vCPU-minutes."]}}